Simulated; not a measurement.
{"step": "AlH(CH3)Br* → AlHBr* + CH3*", "face": "Al₃Ta(110)", "about": "Part of a network of reactions for the thermal atomic layer deposition of Al3Ta on itself. The slab was cut from the crystal at rev-vdW-DF2's lattice (a = 3.846, c = 8.550 Å), and is 8.1 Å thick, with its lowest 57% of atoms held and Al outermost. In rev-vdW-DF2 it had the lowest surface energy of 23 endings of 9 low-index faces that aren't polar, each in its smallest cell, at chemical potentials midway between those of the film's equilibria with its two neighbouring solids. In rev-vdW-DF2's tests of this slab with Cl, CO and an adatom, a finer k-mesh than the energies' moved an energy of adsorption by up to 0.01 eV (0.7%), a wider cell (where the site was the same) by 0.01 eV (0.6%), and more held layers by 0.04 eV (2.3%), where the percentages are of those energies' mean size.", "method": "Plane-wave PAW DFT in our DFT code. rev-vdW-DF2 made the structures and vibrations, from starts that learned potentials proposed, and r²SCAN+rVV10, optB88-vdW and RPBE are single points on those structures. optB88-vdW is close kin to rev-vdW-DF2, so their agreement shows little, and RPBE has no dispersion, so it binds large fragments too weakly. A star marks what is adsorbed. Each fragment is alone in its cell on a clean face, where a film that grows is crowded and rough. Energies are electronic, with no zero-point energy unless they say so. The slab is Al66Ta18, with its lowest 48 atoms held, in a cell of 1.40 nm² by 25 Å, with a dipole correction. Its k-mesh is 2×2 shifted for structures and 3×3 for energies, which are extrapolated from a Gaussian smearing of 0.2 eV. Each energy had a search for lower electronic states. rev-vdW-DF2's also tested for a magnet, and the other methods have spin only where it found one. Wavenumbers are with the slab held still, so by the reduced mass the stretch of a bond to one of its atoms is too low, by up to about half where that atom is much the lighter. Reactants and products are each at their lowest found, and apart, from runs that aren't among those timed here. Free molecules and solids were relaxed in rev-vdW-DF2 too, in cells and meshes of their own, and each method has one cutoff for them and the slab. Atoms count as bonded within 1.22 times the sum of their covalent radii plus 0.1 Å, and hollows of different stacking aren't told apart.", "search": "The learned potential PET-MAD began 18 scans and 40 guesses with the bonds half made, and refined the lowest, which it also tried at 24 other places. Another learned potential climbed from 32 copies of the lowest tops. DFT tried 3 of the lowest paths, and a lower one may exist. Moves between sites and conformers are taken to be faster than the step. One calculator jumped between all these structures, which is the likely cause of any warning on its trajectory's energy.", "known_errors": ["Against 15 barriers of small molecules on Ru, Rh, Ir and NiAl, derived from measurements (three are those of functionals that match molecular beams, one of them RPBE), the mean absolute error was 0.41 eV (46% of the mean size) in rev-vdW-DF2, 0.50 (55%) in r²SCAN+rVV10, 0.35 (39%) in optB88-vdW and 0.16 (18%) in RPBE. On average rev-vdW-DF2 put the 7 from the gas 0.56 eV (77%) too low, the 5 splittings on the surface 0.29 eV (31%) too low and the 3 recombinations 0.28 eV (22%) too high. In rev-vdW-DF2, 29 differences between them of over 0.2 eV (0.87 on average) were 58% off, and 86% had the right sign. So rev-vdW-DF2 missed our pass mark (0.2 eV and 25%, with differences under 50% off and 85% right in sign). RPBE met it. Trends between faces are barely tested. No measured case had a halogen, a precursor or a large ligand, or was on Mo or a silicide.", "In all 26 whole reactions that were checked against tabulated enthalpies (of metal halides, carbonyls and RuO₄), all four methods put the way from the gaseous precursor to the film too far uphill, by a mean 1.6 to 1.9 eV a molecule (47% to 57% of the mean size). Their spread doesn't show this error, and how it's shared among the steps is unknown.", "A random 162 steps were searched again on PET-MAD alone, about three times as hard and from another seed. In rev-vdW-DF2 its top was over 0.1 eV lower (about 14% of a typical barrier) in 24, and that much higher in 11. Only 10 of the lower ones were converged saddles that lead to the products, and those were at most 0.5 eV lower.", "As a test of the program alone, VASP made r²SCAN+rVV10 single points on the same structures for 1099 steps of smaller fragments without spin. Its barriers differed from our DFT code's by a mean 0.004 eV (0.6% of their mean size), and by at most 0.03."], "outcome": "The top is a saddle that was converged on DFT's forces, with a negative curvature along its mode. DFT relaxations from its two sides gave the structures before and after it. Those could stop at 0.05 eV/Å, so either may be a shelf and no true minimum.", "top_above_the_reactants_eV": {"rev-vdW-DF2": 0.5, "r²SCAN+rVV10": 0.56, "optB88-vdW": 0.51, "RPBE": 0.54, "range": "0.06 eV, 11% of their mean size (0.06 eV without RPBE)"}, "top_above_the_free_molecule_eV": {"rev-vdW-DF2": -1.55, "r²SCAN+rVV10": -1.7, "optB88-vdW": -1.52, "RPBE": -0.82, "range": "0.88 eV, 63% of their mean size (0.18 eV without RPBE)", "signs": "agree"}, "reaction_energy_eV": {"rev-vdW-DF2": 0.7, "r²SCAN+rVV10": 0.79, "optB88-vdW": 0.69, "RPBE": 0.58, "range": "0.21 eV, 30% of their mean size (0.10 eV without RPBE)", "signs": "agree"}, "rates": {"about": "By transition-state theory, at kT/h over the highest in free energy of the top and the two sides, with no tunnelling, diffusion or count of equivalent paths. Where two fragments meet, a constant is per site, and is to be multiplied by both coverages. The adsorbate's atoms vibrate harmonically on a rigid slab, with imaginary modes and those under 50 cm⁻¹ raised to that, which understates the entropy of what is loosely bound.", "°C": [200, 300, 400], "forward": {"rev-vdW-DF2_zero_point_change_to_the_top_eV": -0.03, "rev-vdW-DF2_prefactor_over_the_top_at_300_°C_per_s": "4.2e+12", "log10_rate_constant_per_s": {"rev-vdW-DF2": [6.2, 7.6, 8.6], "r²SCAN+rVV10": [5.3, 6.8, 7.9], "optB88-vdW": [6.3, 7.7, 8.7], "RPBE": [7.1, 8.1, 8.8], "range": [1.8, 1.3, 0.9], "range_without_RPBE": [1.0, 0.9, 0.8]}}, "backward": {"rev-vdW-DF2_zero_point_change_to_the_top_eV": -0.01, "rev-vdW-DF2_prefactor_over_the_top_at_300_°C_per_s": "1.2e+12", "log10_rate_constant_per_s": {"rev-vdW-DF2": [13.0, 13.1, 13.1], "r²SCAN+rVV10": [13.0, 13.1, 13.1], "optB88-vdW": [13.0, 13.1, 13.1], "RPBE": [12.6, 12.5, 12.5], "range": [0.4, 0.6, 0.6], "range_without_RPBE": [0.0, 0.0, 0.0]}}, "from_the_gas": {"about": "Of an ideal gas that is trapped at every collision, and then either leaves or takes this step, on 15 sites a nm².", "collisions_per_site_and_s_at_10_Pa": [7300.0, 6600.0, 6100.0], "log10_chance_per_collision": {"rev-vdW-DF2": [0.0, 0.0, 0.0], "r²SCAN+rVV10": [0.0, 0.0, 0.0], "optB88-vdW": [0.0, 0.0, 0.0], "RPBE": [0.0, 0.0, 0.0], "range": [0.0, 0.0, 0.0], "range_without_RPBE": [0.0, 0.0, 0.0]}}}, "in_rev-vdW-DF2": {"apart": {"AlH(CH3)Br*": "Al to 3 Al and 1 Ta; Br to 1 Al; H to 1 Al", "AlHBr*": "Al to 3 Al and 1 Ta; H to 1 Al", "CH3*": "C to 1 Al"}, "along_the_path": {"before": {"eV_against_the_top_on_the_structures_mesh": -0.01, "parting_Al1–C3_Å": 2.3, "bonded": "Al to 4 Al and 1 Ta; Br to 1 Al; C to 1 Al"}, "top": {"eV_against_the_top_on_the_structures_mesh": 0.0, "parting_Al1–C3_Å": 2.7, "bonded": "Al to 4 Al and 1 Ta; Br to 1 Al; C to 1 Al"}, "after": {"eV_against_the_top_on_the_structures_mesh": 0.0, "parting_Al1–C3_Å": 2.88, "bonded": "Al to 4 Al and 1 Ta; Br to 1 Al; C to 1 Al"}}, "at_the_top": {"bonds_to_the_slab_Å": {"Al1–Ta(s)": [2.68], "Al1–Al(s)": [2.85, 2.91, 2.98, 3.01], "Br2–Al(s)": [2.59], "C3–Al(s)": [2.06]}, "own_bonds_Å": {"Al1–Br2": 2.52, "C3–H4": 1.1, "C3–H5": 1.1, "C3–H6": 1.1, "Al1–H7": 1.6}, "bader_charge_e": -0.96, "bader_charges_e": {"Al1": 1.31, "Br2": -0.81, "C3": -0.77, "H4": -0.01, "H5": 0.01, "H6": 0.01, "H7": -0.7}, "work_function_eV": {"clean": 4.01, "with_it": 4.28}, "d_band_centre_of_the_bonded_atoms_when_clean_eV": 0.47, "largest_move_of_a_slab_atom_Å": 0.28, "wavenumbers_cm-1": "14i 34 63 88 115 120 150 229 278 415 497 549 575 624 1179 1383 1402 1814 2908 2967 2998", "structure_Å": "Al1 0.00 0.00 1.44; Br2 -1.44 -1.70 2.61; C3 -1.35 2.16 2.32; H4 -1.64 1.29 2.93; H5 -2.14 2.92 2.53; H6 -0.41 2.56 2.73; H7 1.06 0.36 2.58; Ta(s) -0.07 -0.07 -1.24; Al(s) 1.30 -2.23 -0.05; Al(s) -1.48 2.13 0.27; Al(s) -1.49 -2.24 0.08; Al(s) 1.33 2.09 -0.09"}}, "notes": ["No barrier was sought between the gas and its adsorbed state.", "In rev-vdW-DF2, r²SCAN+rVV10, optB88-vdW, RPBE the top lies below the reactants or the products, so the barrier is only the rise to the higher of those."], "run_times": ["a search for a fragment's poses with the learned potential PET-MAD (91 atoms): 654 s on 16 vCPUs (Intel Xeon).", "a search for a step's saddles with the learned potential PET-MAD (91 atoms): 859 s on 16 vCPUs (AMD EPYC).", "rev-vdW-DF2 search for a saddle and its ends in our DFT code, with the learned potential PET-MAD choosing the steps, 2 runs (91 atoms): 573 to 734 s each on 16 vCPUs (Intel Xeon).", "rev-vdW-DF2 relaxation of a slab in our DFT code (84 atoms): 35 s on 16 vCPUs (AMD EPYC).", "rev-vdW-DF2 single point on a slab in our DFT code, with a search for lower electronic states, 3 runs (84 to 91 atoms): 18 to 283 s each on 16 vCPUs (AMD EPYC).", "r²SCAN+rVV10 single point on a slab in our DFT code, with a search for lower electronic states, 2 runs (84 to 91 atoms): 126 to 167 s each on 16 vCPUs (AMD EPYC).", "optB88-vdW single point on a slab in our DFT code, with a search for lower electronic states, 2 runs (84 to 91 atoms): 29 to 90 s each on 16 vCPUs (AMD EPYC, Intel Xeon).", "RPBE single point on a slab in our DFT code, with a search for lower electronic states, 2 runs (84 to 91 atoms): 28 to 38 s each on 16 vCPUs (AMD EPYC).", "searches for saddles and their ends with a learned potential, and not DFT (91 atoms): 26 s on one shared H100.", "rev-vdW-DF2 force constants of an adsorbate by finite differences in our DFT code, 2 runs (91 atoms): 261 to 730 s each on 16 vCPUs (AMD EPYC)."]}